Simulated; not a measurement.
{"formula": "C30H40S8", "space_group": "P-1", "property": "spin–orbit splittings at the band edges", "method": {"name": "r²SCAN with spin–orbit coupling", "program": "dft", "known_error": "In our tests on 11 semiconductors with no atom heavier than tellurium, r²SCAN's split-off energies were typically 5% under the measured ones (in Carrier and Wei, arXiv:cond-mat/0403409), while its gaps are usually too narrow, and its spin splittings have had only one test against measurement (Sakano et al., arXiv:1205.3005)."}, "notes": ["The bands, and so the gap, were made self-consistent with spin–orbit coupling, with no atom moved.", "The crystal has an inversion, which with time reversal keeps every level twofold, so no band's spins are split."], "caution": "The crystal's structure or ground state is in some doubt; see the notes after the results.", "structure": {"cell": {"a": 6.67, "b": 11.283, "c": 11.312, "alpha": 100.63, "beta": 104.96, "gamma": 101.19}, "sites": [["C", "2i", 0.0045, 0.3543, 0.1735], ["C", "2i", 0.0712, 0.0652, 0.7549], ["C", "2i", 0.0649, 0.2666, 0.533], ["C", "2i", 0.1174, 0.4788, 0.2047], ["C", "2i", 0.1459, 0.709, 0.5356], ["C", "2i", 0.1506, 0.9228, 0.2423], ["C", "2i", 0.161, 0.8911, 0.1074], ["C", "2i", 0.2146, 0.6699, 0.8951], ["C", "2i", 0.2453, 0.3851, 0.5831], ["C", "2i", 0.2691, 0.5611, 0.9179], ["C", "2i", 0.3261, 0.8282, 0.5876], ["C", "2i", 0.3372, 0.5012, 0.2745], ["C", "2i", 0.3766, 0.8696, 0.1034], ["C", "2i", 0.3849, 0.3912, 0.2926], ["C", "2i", 0.4754, 0.5521, 0.9856], ["H", "2i", 0.0783, 0.038, 0.6585], ["H", "2i", 0.0437, 0.2274, 0.6117], ["H", "2i", 0.033, 0.8076, 0.053], ["H", "2i", 0.1184, -0.0046, 0.804], ["H", "2i", 0.1073, 0.1969, 0.4692], ["H", "2i", 0.1238, 0.6665, 0.6126], ["H", "2i", 0.1303, 0.9665, 0.0622], ["H", "2i", 0.1913, 0.1538, 0.8023], ["H", "2i", 0.1884, 0.6411, 0.4699], ["H", "2i", 0.1937, 0.8499, 0.2884], ["H", "2i", 0.2038, 0.4549, 0.6469], ["H", "2i", 0.2715, 0.0093, 0.2965], ["H", "2i", 0.2788, 0.4235, 0.5062], ["H", "2i", 0.2957, 0.8925, 0.6617], ["H", "2i", 0.3424, 0.8755, 0.5132], ["H", "2i", 0.4008, 0.3605, 0.9859], ["H", "2i", 0.4191, 0.8005, 0.1549], ["H", "2i", 0.4808, 0.8097, 0.6275], ["H", "2i", 0.4622, 0.6214, 0.6586], ["H", "2i", 0.504, 0.9558, 0.145], ["S", "2i", 0.0474, 0.431, 0.8533], ["S", "2i", 0.1677, 0.2625, 0.227], ["S", "2i", 0.3947, 0.8183, 0.9444], ["S", "2i", 0.4863, 0.3508, 0.6714]], "relaxed_in": "r²SCAN+rVV10", "starting_structure": "a measured one from the Crystallography Open Database"}, "values": {"r²SCAN_gap_without_the_coupling_eV": 1.78, "r²SCAN_gap_with_the_coupling_eV": 1.78, "valence_top_at": "Γ", "conduction_bottom_at": "Γ", "valence_spin_splitting_meV": 0, "valence_spin_splitting_coefficient_α_eV_Å": 0, "conduction_spin_splitting_meV": 0, "conduction_spin_splitting_coefficient_α_eV_Å": 0}, "ground_state": {"method": "r²SCAN+rVV10", "program": "dft", "energy_above_hull_meV_per_atom": 107, "magnetic_order": "none"}, "notes_on_the_results": {"notes": ["Without the coupling, neither edge is a threefold level that lies clear of the other bands, so no split-off energy is given.", "The remaining notes are on the crystal's structure and ground state.", "In our tests on crystals of molecules, so narrow a gap in r²SCAN+rVV10 was typically 25 to 40% narrower than HSE06's, which may itself be too narrow."]}, "run_times": {"this_property": ["r²SCAN single point, 2 runs (78 atoms): 15 s (12 k-points) and 57 s (60 k-points) on 16 vCPUs (Intel Xeon).", "r²SCAN single point with band energies, 2 runs (78 atoms, 12 k-points): 27 s (bands at 7 k-points) and 52 s (bands at 82 k-points) on 16 vCPUs.", "r²SCAN+SOC single point with band energies (78 atoms, 12 k-points, with a search for the band edges over many further k-points): 56 s on 16 vCPUs (Intel Xeon).", "Together these used 55 vCPU-minutes."]}}